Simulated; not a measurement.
{"formula": "Zr2AtCl5", "space_group": "Amm2", "property": "refractive index and optical absorption", "method": {"name": "r²SCAN+rVV10 by independent particles, moved to HSE06's gap, without excitons, local fields, phonons or spin–orbit coupling", "program": "dft", "known_error": "In our tests on 54 crystals with direct gaps over 1.2 eV, it missed the refractive index measured below the gap by 3% on average, while Abbe numbers were about a quarter too high, and absorption near the edge was often only half the measured."}, "notes": ["Local fields would lower the index and the absorption most for light polarised perpendicular to its chains. If p, d or f levels of At form a band edge, spin–orbit coupling mixes them, which can brighten a weak or forbidden transition, though not one that parity forbids, and can shrink the spread between polarisations.", "Coordinates of k are in the reciprocal axes of the conventional cell.", "The remaining notes are on the crystal's structure and ground state.", "Nearly all the compounds of At from which the hull is built are copies of like elements' compounds, so a missing competing phase is likelier than usual.", "Spin–orbit coupling, left out unless a result names it, is strong in At. In our r²SCAN tests it raised four astatides' formation energies by 0.2 eV per At atom, lowered KAtF₄'s by as much, and narrowed the astatides' gaps by up to 0.9 eV."], "caution": "The crystal's structure or ground state is in some doubt; see the notes after the results.", "values": {"refractive_index_at_long_wavelengths": 2.93, "electronic_permittivity": 10.3, "refractive_index_at_589_nm": 1.57, "refractive_index_at_589_nm_by_polarisation": {"along a": 0.58, "along b": 1.98, "along c": 2.17}, "birefringence_at_long_wavelengths": 2.829, "birefringence_at_589_nm": 1.59, "abbe_number": null, "onset_of_direct_absorption_at_1_per_μm_eV": 0.93, "onset_above_band_gap_eV": 0.1, "onset_of_direct_absorption_at_10_per_μm_eV": 1.03, "direct_absorption_at_589_nm_per_μm": 19, "efficiency_of_an_ideal_solar_cell_0.5_μm_thick_by_direct_absorption_percent": 25.7}, "structure": {"cell": {"a": 6.124, "b": 11.11, "c": 7.008}, "sites": [["Zr", "4c", 0.2613, 0, 0], ["At", "2a", 0, 0, 0.3601], ["Cl", "2b", 0.5, 0, 0.7016], ["Cl", "4d", 0, 0.1543, 0.8505], ["Cl", "4e", 0.5, 0.167, 0.1298]], "relaxed_in": "r²SCAN+rVV10", "starting_structure": "a guess, made by putting other elements into another crystal's structure, with its cell estimated from like compounds, by learned potentials and a fit to DFT's volumes"}, "ground_state": {"method": "r²SCAN+rVV10", "program": "dft", "energy_above_hull_meV_per_atom": 18, "magnetic_order": "none"}, "notes_on_the_results": {"notes": ["Every transition is moved up by 0.43 eV, which makes the least direct gap 0.91 eV, as in HSE06. The band gap in HSE06 is 0.83 eV, and without phonons nothing is absorbed between the two.", "The transition across r²SCAN+rVV10's least direct gap, at the zone-boundary point k = (0.5, 0.5, 0.5), is forbidden or nearly so: its Kane energy 2|p|²/m is under 0.01 eV. The first transition at that point whose mean Kane energy is 1 eV or more lies 0.16 eV higher.", "Some polarisation reaches 1 per μm at 0.91 eV, and at 3.36 eV all of them do, a spread of 2.45 eV. By axis, it is first reached at 0.91 eV along a, 3.36 eV along b and 2.73 eV along c.", "Up to 8 eV, the mean ε₂, smoothed by 0.1 eV, has 5 peaks, of which the lowest in energy and the most prominent are 28 at 1.1 eV, 2.1 at 4.8 eV, 4.8 at 6.0 eV and 4.4 at 6.7 eV.", "Light of 589 nm lies above the direct gap, so the index there is the real part of a complex one, which we haven't tested and which can change fast with the wavelength. The mean index doesn't rise from 656 nm to 486, where it is 1.65 and 1.55, so it has no Abbe number.", "The mean indices, the absorption, its onsets and the efficiency are from n and k averaged over the three principal polarisations, whose permittivities are the eigenvalues of the complex tensor. The electronic permittivity is the mean of those eigenvalues in the static limit, and so needn't be the mean index squared. At 589 nm the three polarisations have indices of 0.58, 1.98 and 2.17, and coefficients 4πk/λ of 57, 0.23 and 0.26 per μm. Where the polarisations differ much, a real film or powder can be far from their mean, depending on its grains' size and orientation. For the first polarisation, ε₁ is negative, and a flat face would reflect 76% of the light, so the coefficient says how fast light dies away inside the crystal, and not how much of a beam is absorbed. Strong transitions at lower photon energies push at least one polarisation's ε₁ near or below zero there. Local fields and those transitions' lifetimes would move and weaken that resonance, so the values at this wavelength are only rough.", "Sunlight (AM1.5G) offers 52.9 mA/cm² above the band gap of 0.83 eV, of which a film 500 nm thick on a mirror, with no reflection at its front, absorbs 51.4 by direct transitions. With only the radiative loss of a perfect absorber with that gap, a film's efficiency would be 25.7%.", "The onsets share the error of HSE06's gap. In our tests on 27 semiconductors to which it gave under 1 eV, HSE06 missed the measured gap by 0.2 eV on average.", "The remaining notes are on the crystal's structure and ground state.", "In r²SCAN+rVV10, a gap as narrow as this crystal's is often half the real one, or less."]}, "run_times": {"this_property": ["HSE06 single point with band energies, 4 runs (8 atoms, 64 k-points): from 29 s (bands at 1 k-point) to 69 s (bands at 10 k-points) on 16 vCPUs (Intel Xeon), summing to 3.0 min.", "r²SCAN+rVV10 single point with independent-particle optics, 2 runs (8 atoms, 150 k-points): 39 s (1 k-point for the optics, 21 empty bands) and 20 min (53 empty bands, k·p interpolation between the k-points) on 4 vCPUs (Intel Xeon).", "Together these used 2.2 vCPU-hours."]}}